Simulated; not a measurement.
{"property": "how strain changes a hop's barrier", "host": "hexagonal La2O3", "formula": "La2O3", "defect": "an interstitial Ca", "symbol": "Ca_i", "method": "Plane-wave PAW DFT, in a supercell of 120 sites with one k-point away from Γ, Gaussian smearing of 0.01 eV and no symmetry, at 0 K and without vibrations, dispersion or spin–orbit coupling. The starts are the lowest form and the highest saddle of the lowest path for long-range travel that a search with elastic bands had found in r²SCAN, without strain and with an older build. r²SCAN relaxed the atoms to 0.005 eV/Å without strain, and to 0.01 at each strain of the series. The saddle, to twice those forces, came from a minimum-mode search that tested its curvature and order once but not its ends, and was mostly followed by relaxations across that mode and our own Newton steps along it. HSE06 and PBEsol each moved the atoms again, without strain. Each method has its own lattice and elastic constants, and its cutoff's middle is 570 eV in r²SCAN, 510 eV in HSE06 and 510 eV in PBEsol. Each relaxed cell was searched for lower electronic states. A strained one starts from the unstrained structure and magnetic order, so another form may come lower under strain. Dipoles come from the stress less the perfect supercell's, averaged over the defect's own symmetry. Charged formation energies have Kumagai and Oba's correction, with r²SCAN's static permittivity and its slope in the strain. Their dipoles take the band edge's own slope, in place of the program's estimated offset. A barrier is a plain difference of energies.", "known_error": "This kind missed its check against measurements. The main methods missed five measured migration volumes, all small, by 93% of their mean size on average. Only one was in a host with a gap, germanium, where r²SCAN has the right sign but over twice the size. No saddle's anisotropy was checked. A migration volume can depend on the supercell's size, mostly in oxides and Ge. In r²SCAN a larger supercell changed 13 of 77 migration volumes by over 10% and 0.5 Å³, with a median of 19% among those. Ten of them were among the 32 in oxides, and two among the five in Ge.", "definitions": "Strain and stress are positive in tension. The conventional cell's a lies along x and its b in the plane of x and y, and tensors are listed as xx, yy, zz, yz, xz and xy. The elastic dipole is minus the formation energy's slope in the strain, with the atoms' chemical potentials fixed. The relaxation volume is that energy's slope in the pressure, where 1 Å³ is 6.24 meV/GPa. It's the crystal's change of volume at a fixed number of sites. An atom's listed neighbours are only its nearest, and may leave out bonds that are over about a tenth longer. A charged defect's values depend on where its electrons go, and have the Fermi level tied to the valence band's top unless they name the conduction band. Where a strain splits either edge, dipoles and slopes take its mean. In this host two valleys of the valence band's top are nearly level, so its slope is a blend of theirs. The barrier is the saddle's energy over the lowest form's, which needn't lie beside it, and leaves out the defect's formation. The migration dipole is the saddle's less the mean over the lowest form's orientations, and a positive migration volume means that pressure raises the barrier. Under biaxial strain the crystal is a film on the named plane with a free face, and under uniaxial stress a bar along the named direction with free sides, both by linear elasticity. Slopes are for the printed orientation under each equivalent plane or direction. The series takes at each sign the one that lowers the energy most, as if the defect could turn, and does so for the form and the saddle separately, so it gives the easiest copy of this hop, which needn't be enough for long-range travel. The barrier's slopes hold only while a strain splits the lowest form's orientations by less than kT.", "notes": ["The search for this path had a lower r²SCAN barrier in a larger supercell, so the barrier here, and any rate from it, probably depends on the cell's size.", "This charge needn't be the stable one at a given Fermi level.", "Without strain, one such path runs only within one plane, or any equivalent one, and the search found none as low that spreads further.", "At a biaxial strain of +1% in r²SCAN, the lowest form may have changed its form, as an atom moved 0.31 Å.", "At a biaxial strain of +2% in r²SCAN, the lowest form may have changed its form, as an atom moved 0.63 Å."], "host_crystal": {"space_group": "P-3m1", "a_b_c_Å": {"r²SCAN": [3.935, 3.935, 6.127], "HSE06": [3.919, 3.919, 6.139], "PBEsol": [3.906, 3.906, 6.041]}, "volume_per_atom_Å3": {"r²SCAN": 16.43, "HSE06": 16.33, "PBEsol": 15.97}, "bulk_modulus_GPa": {"r²SCAN": 116, "HSE06": 117, "PBEsol": 117}, "elastic_constants_in_r²SCAN_GPa": {"C11": 212, "C12": 127, "C13": 85, "C14": 31, "C24": -31, "C33": 134, "C44": 64, "C56": 31, "C66": 43}, "band_gap_eV": {"r²SCAN": 4.23, "HSE06": 5.28, "PBEsol": 3.77}, "gap_under_pressure_meV_per_GPa": {"r²SCAN": 1.8, "HSE06": 5.2, "PBEsol": 2.1}}, "lowest_form": {"charge": 2, "net_spin_μB": 0, "structure_in_r²SCAN": {"point_group_within_0.1_Å": "-3m", "in_words": "One Ca lies between the sites, with 6 O at 2.36 Å and 6 La at 2.99 to 3.00 Å.", "nearest_atoms_Å": ["Ca 0.00 0.00 0.00", "O 1.88 1.09 -0.93", "O 0.00 -2.18 -0.91", "O 0.00 2.18 0.90", "O -1.88 1.09 -0.93", "O -1.88 -1.09 0.92", "O 1.88 -1.09 0.92", "La -2.11 -1.23 -1.73", "La 2.12 1.23 1.72", "La -2.12 1.23 1.72", "La 2.11 -1.23 -1.73", "La 0.00 -2.45 1.73", "La 0.00 2.45 -1.73"]}, "Bader_charges_and_volumes_in_r²SCAN": "Ca +1.48 e and 10.3 Å³; the perfect host's La +2.09 e and 18.8 Å³; the perfect host's O -1.39 e and 14.8 Å³", "elastic_dipole_eV": {"r²SCAN": [8.3, 8.3, 12.6, 0.0, 0.0, 0.0], "HSE06": [9.5, 9.5, 12.9, 0.0, 0.0, 0.0], "PBEsol": [10.6, 10.6, 9.3, 0.0, 0.0, 0.0]}, "relaxation_volume_Å3": {"r²SCAN": 15.2, "HSE06": 15.9, "PBEsol": 13.4}, "relaxation_volume_with_the_Fermi_level_at_the_conduction_band_Å3": {"r²SCAN": 15.8, "HSE06": 17.5, "PBEsol": 14.1}}, "saddle": {"charge": 2, "net_spin_μB": 0, "structure_in_r²SCAN": {"point_group_within_0.1_Å": "-1", "in_words": "One Ca lies between the sites, with 2 O at 2.17 Å, 4 O at 2.57 to 2.58 Å and 2 La at 2.81 Å. One O has 1 Ca at 2.17 Å, 3 La at 2.38 to 2.47 Å and 1 La at 2.68 Å, and lies 1.02 Å from a site of O, which in the perfect crystal has 4 neighbours at a mean 2.39 Å. The host's other largest moves are O by 1.03 Å, La by 0.92 Å, La by 0.92 Å and O by 0.57 Å.", "nearest_atoms_Å": ["O -0.43 -0.26 -0.96", "Ca 0.43 0.26 0.96", "O 1.30 0.79 2.87", "La -0.55 -2.62 -0.71", "La -2.56 0.81 -0.72", "La 1.67 0.92 -1.48", "O 2.86 -0.17 0.24", "O -1.99 0.70 1.68", "O -0.42 -2.06 1.70", "O 1.29 2.58 0.21", "La -0.59 -0.30 -3.63", "La -0.80 -0.40 3.39"]}, "Bader_charges_and_volumes_in_r²SCAN": "Ca +1.50 e and 11.6 Å³; O -1.39 e and 12.9 Å³", "elastic_dipole_eV": {"r²SCAN": [10.3, 8.5, 34.3, -1.9, -1.3, -0.3], "HSE06": [12.5, 10.6, 33.3, -2.0, -1.6, -0.1], "PBEsol": [12.2, 10.0, 32.4, -1.8, -1.3, -0.1]}, "relaxation_volume_Å3": {"r²SCAN": 34.8, "HSE06": 34.1, "PBEsol": 34.1}, "relaxation_volume_with_the_Fermi_level_at_the_conduction_band_Å3": {"r²SCAN": 35.4, "HSE06": 35.8, "PBEsol": 34.8}}, "hop": {"largest_moves_between_its_ends": "Ca by (-2.0, 3.4, 0.0) Å", "barrier_eV": {"r²SCAN": 1.62, "HSE06": 1.49, "PBEsol": 1.68}, "migration_dipole_eV": {"r²SCAN": [2.0, 0.2, 21.7, -1.9, -1.3, -0.3], "HSE06": [2.9, 1.1, 20.4, -2.0, -1.6, -0.1], "PBEsol": [1.5, -0.6, 23.1, -1.8, -1.3, -0.1]}, "migration_volume_Å3": {"r²SCAN": 19.6, "HSE06": 18.3, "PBEsol": 20.7}, "slopes_of_the_barrier": {"meV_per_%_of_biaxial_strain": {"(0 0 1)": {"r²SCAN": 254, "HSE06": 207, "PBEsol": 289}}, "meV_per_%_of_strain_under_uniaxial_stress": {"[1 0 0]": {"r²SCAN": 19, "HSE06": 1, "PBEsol": 27}, "[1 1 0]": {"r²SCAN": 58, "HSE06": 40, "PBEsol": 66}, "[0 1 0]": {"r²SCAN": 68, "HSE06": 64, "PBEsol": 79}}}, "classical_rates_with_an_assumed_prefactor_of_1e13_per_s": {"at_400_°C": {"log10_of_hops_per_s": {"r²SCAN": 0.9, "HSE06": 1.8, "PBEsol": 0.5}, "factor_at_1_GPa_of_pressure": {"r²SCAN": 0.12, "HSE06": 0.14, "PBEsol": 0.11}, "range_of_the_methods_in_decades": 1.4}}}, "agreement_of_the_methods": "Each of the defect's volumes and slopes has 3 methods. Of the 9 that aren't close to zero, they agree on every sign, and their range is a median 20% of the largest size.", "series_in_r²SCAN": {"hydrostatic_pressure": {"volume_change_%": [-1.5, 0.0, 1.5], "pressure_GPa": [1.79, 0.0, -1.68], "lowest_form": {"mean_distance_from_Ca_to_its_6_nearest_O_Å": [2.358, 2.361, 2.364]}, "saddle": {"mean_distance_from_Ca_to_its_2_nearest_O_Å": [2.154, 2.169, 2.185]}, "barrier_eV": [1.84, 1.617, 1.413]}, "biaxial_strain_on_(0 0 1)": {"strain_%": [-2.0, -1.0, 0.0, 1.0, 2.0], "stress_GPa": [-5.02, -2.41, 0.0, 2.2, 4.2], "volume_change_per_unit_strain": 0.73, "lowest_form": {"mean_distance_from_Ca_to_its_6_nearest_O_Å": [2.319, 2.34, 2.361, 2.396, 2.454]}, "saddle": {"mean_distance_from_Ca_to_its_2_nearest_O_Å": [2.161, 2.165, 2.169, 2.172, 2.176]}, "barrier_eV": [1.095, 1.357, 1.617, 1.867, 2.139]}, "uniaxial_stress_along_[1 0 0]_unless_another_is_named": {"strain_%": [-1.0, 0.0, 1.0], "stress_GPa": [-0.89, 0.0, 0.87], "volume_change_per_unit_strain": 0.14, "lowest_form": {"mean_distance_from_Ca_to_its_6_nearest_O_Å": [2.357, 2.361, 2.365]}, "saddle": {"direction": ["[0 1 0]", null, "[1 0 0]"], "mean_distance_from_Ca_to_its_2_nearest_O_Å": [2.169, 2.169, 2.171]}, "barrier_eV": [1.546, 1.617, 1.623]}}, "run_times": ["r²SCAN relaxation and search for lower states of the perfect supercell, in the DFT code (120 atoms): 177 s on 8 vCPUs (AMD EPYC).", "r²SCAN relaxation and search for lower states, in the DFT code (121 atoms): 341 s on 8 vCPUs (Intel Xeon).", "r²SCAN relaxations and searches for lower states under strain of the perfect supercell, in the DFT code, 4 runs (120 atoms): 318 to 698 s each on 8 vCPUs (AMD EPYC).", "r²SCAN relaxations and searches for lower states under strain, in the DFT code (121 atoms): 1,917 s on 8 vCPUs (Intel Xeon).", "r²SCAN saddle search and search for lower states, in the DFT code (121 atoms): 1,106 s on 8 vCPUs (Intel Xeon).", "r²SCAN saddle searches and searches for lower states under strain, in the DFT code (121 atoms): 1,345 s on 8 vCPUs (AMD EPYC).", "HSE06 relaxation and search for lower states of the perfect supercell, in the DFT code (120 atoms): 48 s on one H200.", "HSE06 relaxation and search for lower states, in the DFT code (121 atoms): 33 s on one H100.", "HSE06 saddle search and search for lower states, in the DFT code (121 atoms): 30 s on one H100.", "PBEsol relaxation and search for lower states of the perfect supercell, in the DFT code (120 atoms): 154 s on 8 vCPUs (AMD EPYC).", "PBEsol relaxation and search for lower states, in the DFT code (121 atoms): 201 s on 8 vCPUs (Intel Xeon).", "PBEsol saddle search and search for lower states, in the DFT code (121 atoms): 236 s on 8 vCPUs (Intel Xeon)."]}